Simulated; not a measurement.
{"formula": "SrAuSi3", "space_group": "I4mm", "property": "shifts of the vibrations at Γ with pressure", "method": {"name": "harmonic modes at Γ, from force constants by perturbation theory in r²SCAN, in cells with 2% less and more volume, with the shape and atoms relaxed", "program": "The DFT code, with our own scripts for the modes and their slopes", "known_error": "In our only test on a metal, Sb, the slope was nearly twice the measured one, while in 14 insulators without moments, half of 62 measured slopes, all under 10 cm⁻¹ per GPa, were met within 0.4."}, "notes": ["A Grüneisen parameter is −d ln ν/d ln V, and a slope is that times the frequency over the bulk modulus, both at zero pressure and 0 K.", "In our tests, two codes' Grüneisen parameters differed by up to 0.15 for lines above 170 cm⁻¹, and mostly by up to 0.4 for those from 90 to 150, and none under 90 was compared. For a line near 90 cm⁻¹ that pressure softens fast, they were −5.9 and −4.4.", "In our tests on 20 non-magnetic metals in r²SCAN, 1.5 times the k-points along each axis changed the highest line's Grüneisen parameter by 3% or less in 18, and by 10 and 14% in the other two.", "The k-points can move a metal's low modes far: in our tests a denser mesh raised one by half in one metal, and made a large imaginary one real in another.", "The values leave out spin–orbit coupling."], "caution": "Some of these results are doubtful; see the notes after them.", "values": {"highest_mode_slope_cm-1_per_GPa": 5.8, "highest_mode_gruneisen_parameter": 1.39, "least_gruneisen_parameter_of_modes_from_50_cm-1": 1.14, "modes": [{"frequency_cm-1": 105, "symmetry": "E", "allowed_in": "Raman and infrared", "gruneisen_parameter": 1.7, "slope_cm-1_per_GPa": 2.0, "kinetic_energy_and_motion": "Sr 53%, Au 37%"}, {"frequency_cm-1": 113, "symmetry": "A1", "allowed_in": "Raman and infrared", "gruneisen_parameter": 2.1, "slope_cm-1_per_GPa": 2.6, "kinetic_energy_and_motion": "Sr 66%, Au 33%"}, {"frequency_cm-1": 149, "symmetry": "E", "allowed_in": "Raman and infrared", "gruneisen_parameter": 1.4, "slope_cm-1_per_GPa": 2.4, "kinetic_energy_and_motion": "Si 76%, Sr 22%"}, {"frequency_cm-1": 221, "symmetry": "A1", "allowed_in": "Raman and infrared", "gruneisen_parameter": 2.52, "slope_cm-1_per_GPa": 6.2, "kinetic_energy_and_motion": "Si 77%; stretches Au–Si"}, {"frequency_cm-1": 276, "symmetry": "E", "allowed_in": "Raman and infrared", "gruneisen_parameter": 2.52, "slope_cm-1_per_GPa": 7.8, "kinetic_energy_and_motion": "Si 96%; stretches Si–Si"}, {"frequency_cm-1": 278, "symmetry": "B1", "allowed_in": "Raman", "gruneisen_parameter": 1.14, "slope_cm-1_per_GPa": 3.5, "kinetic_energy_and_motion": "Si 100%"}, {"frequency_cm-1": 282, "symmetry": "E", "allowed_in": "Raman and infrared", "gruneisen_parameter": 1.64, "slope_cm-1_per_GPa": 5.2, "kinetic_energy_and_motion": "Si 96%; stretches Au–Si"}, {"frequency_cm-1": 375, "symmetry": "A1", "allowed_in": "Raman and infrared", "gruneisen_parameter": 1.39, "slope_cm-1_per_GPa": 5.8, "kinetic_energy_and_motion": "Si 99%; stretches Si–Si and Au–Si"}], "bulk_modulus_GPa": 90, "percent_change_of_axes_for_1_percent_of_volume": {"a": 0.34, "c": 0.32}}, "structure": {"cell": {"a": 4.42, "c": 9.936}, "sites": [["Sr", "2a", 0, 0, 0], ["Au", "2a", 0, 0, 0.3656], ["Si", "2a", 0, 0, 0.6195], ["Si", "4b", 0, 0.5, 0.2431]], "relaxed_in": "r²SCAN", "starting_structure": "a calculated one from the Materials Project"}, "ground_state": {"method": "r²SCAN", "program": "dft", "energy_above_hull_meV_per_atom": 77, "magnetic_order": "none"}, "notes_on_the_results": {"notes": ["In frozen waves, with the same functional and other k-points, the mode nearest to the one at 375 cm⁻¹ lies at 356, so that frequency is doubtful.", "If it's really a metal, free electrons largely hide the infrared lines.", "A separate calculation of its harmonic spectrum, by frozen waves, found no imaginary mode at its own wavevectors."]}, "run_times": {"this_property": ["r²SCAN relaxation in a fixed cell, 2 runs (5 atoms, 972 k-points): 16 s (2 steps) and 22 s (3 steps) on 4 vCPUs (AMD EPYC).", "r²SCAN relaxation in a fixed cell, 3 runs (5 atoms, 972 k-points): from 7 s (2 steps) to 11 s (4 steps) on 16 vCPUs (AMD EPYC), summing to 27 s.", "r²SCAN DFPT Γ-point phonons with their ground state, 3 runs (5 atoms, 972 k-points): 2.9 to 3.0 min each on 16 vCPUs (AMD EPYC), summing to 8.7 min.", "Together these used 2.5 vCPU-hours."]}}